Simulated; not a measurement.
{"formula": "Sc8AlC4", "space_group": "I4/m", "property": "magnetic ground state among collinear orders", "method": {"name": "r²SCAN", "program": "dft", "known_error": "On metals with no moment on V to Ni or in an f shell in our tests, it told rightly whether a magnet has a net moment or is an antiferromagnet in 4 of 7, gave moments to 7 of 18 that have no magnetic order, and made weak magnets' moments several times too large. Its competing phases and elements may have used any of our builds. Put on one zero, their energies agreed within 0.13 meV per atom in nine of ten, but about one magnetic run in fifty ended in another state."}, "notes": ["The moments are spins alone, and a site's is that within a sphere whose radius is about 0.4 of its atom's shortest bond.", "A label such as Sc1 counts that element's sites, in the structure's order.", "The polarisation is averaged over about 0.1 eV."], "caution": "Some of these results are doubtful; see the notes after them.", "structure": {"cell": {"a": 11.483, "c": 3.39}, "sites": [["Sc", "8h", 0.0436, 0.3403, 0], ["Sc", "8h", 0.3118, 0.3513, 0], ["Al", "2a", 0, 0, 0], ["C", "8h", 0.1534, 0.675, 0]], "relaxed_in": "r²SCAN", "starting_structure": "a calculated one from the Alexandria database"}, "values": {"magnetic_order": "ferromagnetic", "kind_of_order_is_decided_in_this_method": true, "net_moment_μB_per_formula_unit": 1.78, "magnetisation_T": 0.093, "site_moments_μB": {"Sc1": 0.08, "Sc2": 0.09, "Al": -0.08, "C": -0.03}, "spin_polarisation_at_fermi_level_percent": 48, "list_of_orders": [{"order": "parallel spins", "energy_meV_per_magnetic_atom": 0}, {"order": "no moments", "energy_meV_per_magnetic_atom": 4.8}]}, "ground_state": {"method": "r²SCAN", "program": "dft", "energy_above_hull_meV_per_atom": 97}, "notes_on_the_results": {"notes": ["By their coarse meshes of k-points, the list's energies can be several meV off.", "DFT often gives a metal weak moments that the real one lacks, so this one's may not be real.", "This is the lowest state found from eight collinear starts. The list's distances and energies, per Sc, are from rougher runs with fewer k-points, on the structure relaxed from parallel spins. With the two compared states relaxed and with the full k-points, the best other state lies 4.6 meV per Sc higher."]}}